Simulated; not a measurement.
{"material": "amorphous Ge₃₉As₂₄Se₃₇", "family": "selector and phase-change alloys", "design": {"base": "As", "second": "Ge", "second_percent": 39, "third": "Se", "third_percent": 37, "fourth": null, "fourth_percent": 0}, "nominal_atomic_percent": {"As": 24.0, "Ge": 39.0, "Se": 37.0}, "method": "One cell of this glass, which learned potentials quenched from the melt and DFT then relaxed. One cell's values scatter about the glass's. The melts were cooled under a load, which was chosen to bring six trial glasses near their measured densities. So fast a quench leaves more disorder than a real glass has, and the composition may really crystallise or unmix. VASP then calculated the cells in r²SCAN+rVV10 at one k-point, without spin. A cell counts as relaxed if no force is over 0.15 eV/Å. A learned potential proposes how the ions follow a strain or a field, and directions in which it slides are pinned. That can leave one cell's modulus a fifth too high. The moduli are Voigt's averages, an upper bound. Neighbours are counted within 0.4 Å of the sum of their covalent radii but not across four-membered rings, and their means are over the atoms. The mean bond length averages each kind of bond's median. The formation energy is from the elements' crystals and molecules, whose runs had their own cutoff and k-meshes, with no correction. The electrons' responses are plain r²SCAN's. The spectrum is of independent electrons on a finer mesh, with the empty bands raised by HSE06's shift. Tauc's line is fitted where α is 100,000 to 400,000 per cm. The index is at 1550 nm, from that spectrum alone. The index leaves out the defects' absorption, below the Tauc gap or under 0.25 eV in r²SCAN. A nearly gapless cell's index can be a fifth from the others'.", "check_against_measurements": {"summary": "Against measurements on chalcogenide films and glasses, this method's mean error, and its root-mean-square error in a change, were: density 3% low and 4% (32 cases, and 1 with no value); Young's modulus 14% low and 20% (32 cases); index 7% high and 11% (18 cases); dielectric constant κ 4% high and 24% (8 cases, and 2 with no value); Tauc gap 22% low and 29% (27 cases). Over amorphous materials of all sorts, they were 1% high and 2% for 50 bond lengths, and 1% high and 13% for 53 coordination numbers. Between like materials the Tauc gap did no better than predicting no change. There were too few cases to judge dielectric constant κ. No formation energy or thermal conductivity was compared.", "properties": {"density": {"bar": "met", "least_change_taken_as_resolved": "10%"}, "Young's modulus": {"bar": "missed, with an error in a change of 20%, against a bar of 13% and 44% for predicting no change", "least_change_taken_as_resolved": "22%"}, "refractive index": {"bar": "missed, with an error in a change of 11%, against a bar of 3.5% and 22% for predicting no change", "least_change_taken_as_resolved": "13%"}, "mean bond length": {"bar": "missed, with an error in a change of 2.7% among films, against a bar of 2% and 22% for predicting no change", "least_change_taken_as_resolved": "4%"}, "mean coordination number": {"bar": "missed, with an error in a change of 13% (15% among films), against a bar of 10% and 69% for predicting no change", "least_change_taken_as_resolved": "17%"}}, "failed": {"Tauc gap, between like materials": "an error in a change of 29%, against a bar of 9% and 24% for predicting no change"}}, "atoms_in_the_cell": {"As": 24, "Ge": 39, "Se": 37}, "density_g_per_cm3": 4.882, "youngs_modulus_gpa": 35.36, "mean_coordination": 3.06, "mean_bond_length_angstrom": 2.459, "formation_energy_ev_per_atom": -0.059, "static_dielectric_constant": 23.072, "refractive_index": 4.085, "tauc_gap_ev": 0.586, "bulk_modulus_gpa": 27.889, "shear_modulus_gpa": 13.72, "electronic_dielectric_constant": 13.24, "hse06_gap_between_levels_at_gamma_ev": 0.942, "failures": [], "structure_from_the_learned_potential": {"cubic_cell_side_angstrom": 13.759, "positions_angstrom": {"As": [[12.556, 4.509, 12.696], [10.195, 10.43, 7.065], [0.309, 0.99, 3.379], [4.067, 10.071, 5.018], [0.116, 10.729, 12.233], [6.727, 6.944, 5.932], [8.494, 7.445, 4.282], [6.089, 13.668, 5.251], [9.228, 11.768, 3.707], [10.186, 2.618, 0.192], [8.52, 13.738, 5.063], [1.284, 6.053, 10.011], [7.69, 10.631, 7.715], [0.645, 8.646, 13.451], [7.482, 7.248, 10.187], [11.779, 7.755, 10.812], [5.474, 13.24, 2.844], [8.302, 1.319, 1.246], [6.815, 3.658, 4.07], [4.005, 6.878, 12.045], [7.35, 6.948, 1.005], [10.833, 13.617, 6.984], [12.752, 6.288, 9.059], [10.269, 8.056, 7.835]], "Ge": [[0.514, 2.853, 12.104], [11.767, 4.433, 10.342], [3.498, 12.083, 3.712], [2.136, 8.572, 10.134], [2.417, 9.322, 1.403], [13.655, 6.606, 11.916], [8.029, 13.158, 9.615], [12.518, 8.386, 1.345], [0.135, 8.36, 4.389], [12.239, 5.951, 2.195], [11.476, 0.764, 10.658], [2.124, 10.498, 6.53], [10.245, 6.705, 5.797], [6.245, 11.207, 5.668], [7.81, 8.127, 7.846], [5.53, 5.682, 13.696], [12.402, 1.485, 5.243], [8.569, 1.969, 3.656], [4.741, 4.539, 8.597], [7.551, 4.622, 6.224], [13.377, 9.485, 10.08], [11.546, 11.028, 12.929], [8.732, 3.985, 12.492], [6.825, 0.053, 13.217], [1.839, 3.021, 7.325], [4.902, 10.958, 9.329], [4.334, 13.55, 12.829], [9.241, 12.786, 1.464], [4.105, 0.747, 10.48], [1.347, 2.638, 9.767], [1.571, 3.146, 4.007], [10.126, 4.648, 1.698], [1.879, 13.624, 4.825], [11.53, 10.965, 9.163], [2.487, 0.669, 0.829], [2.052, 5.358, 0.552], [5.132, 6.652, 9.852], [4.988, 9.1, 12.496], [8.057, 5.442, 2.888]], "Se": [[8.045, 1.066, 11.475], [12.514, 2.526, 9.133], [10.572, 9.1, 0.213], [0.718, 8.53, 6.662], [9.39, 4.286, 10.214], [0.445, 11.971, 5.738], [3.919, 11.221, 11.793], [0.234, 4.305, 2.031], [4.025, 8.172, 8.448], [13.285, 0.8, 12.51], [3.14, 1.286, 6.313], [5.527, 13.52, 8.823], [10.068, 11.402, 11.045], [1.938, 11.593, 1.938], [4.162, 5.233, 1.837], [12.585, 9.899, 3.205], [10.901, 2.549, 3.506], [2.054, 7.656, 3.142], [1.872, 0.281, 9.817], [6.377, 3.686, 12.651], [9.323, 1.159, 8.279], [11.509, 12.778, 0.787], [7.17, 10.558, 3.534], [7.772, 11.662, 13.738], [9.262, 6.18, 13.485], [13.643, 3.563, 6.016], [12.444, 6.341, 4.625], [3.898, 3.22, 10.399], [2.526, 3.033, 13.374], [6.598, 3.255, 7.918], [9.905, 4.521, 6.679], [4.243, 1.523, 2.381], [7.177, 9.263, 11.499], [12.578, 13.109, 8.726], [3.103, 5.01, 6.928], [4.816, 9.207, 1.124], [2.439, 11.132, 8.777]]}}, "structure_relaxed_by_dft": {"cubic_cell_side_angstrom": 13.696, "positions_angstrom": {"As": [[12.376, 4.553, 12.674], [10.215, 10.585, 6.939], [0.537, 1.032, 2.958], [4.097, 9.915, 4.964], [0.119, 10.583, 12.251], [6.689, 7.083, 5.837], [8.487, 7.509, 4.209], [6.002, 13.641, 5.256], [9.284, 11.829, 3.834], [10.197, 2.658, 0.306], [8.44, 0.075, 5.148], [1.116, 5.994, 10.124], [7.74, 10.715, 7.675], [0.479, 8.506, 13.522], [7.416, 7.133, 9.951], [11.632, 7.782, 10.64], [5.53, 13.174, 2.801], [8.37, 1.332, 1.368], [6.814, 3.746, 3.95], [3.99, 7.004, 11.985], [7.416, 7.119, 0.791], [10.519, 13.553, 6.951], [12.599, 6.24, 8.959], [10.293, 8.11, 7.687]], "Ge": [[0.384, 2.878, 12.157], [11.63, 4.43, 10.308], [3.566, 11.811, 3.459], [2.021, 8.375, 10.171], [2.83, 8.635, 1.296], [13.388, 6.717, 11.972], [7.745, 12.949, 9.807], [12.274, 8.32, 1.366], [0.13, 8.265, 4.468], [12.139, 5.935, 2.231], [11.244, 0.694, 10.424], [2.083, 10.434, 6.412], [10.209, 6.707, 5.725], [6.208, 11.189, 5.679], [7.845, 8.208, 7.747], [5.574, 5.765, 13.551], [12.364, 1.048, 5.004], [8.621, 2.056, 3.729], [4.574, 4.51, 8.6], [7.428, 4.725, 6.147], [13.334, 9.473, 10.018], [11.498, 10.95, 12.906], [8.713, 3.863, 12.41], [6.832, 0.084, 13.353], [1.74, 2.726, 7.327], [4.762, 11.04, 9.041], [4.292, 13.284, 13.054], [9.374, 12.778, 1.545], [4.112, 0.781, 10.725], [1.226, 2.52, 9.825], [1.871, 2.959, 4.026], [10.005, 4.812, 1.588], [1.899, 13.387, 4.428], [11.567, 10.987, 9.054], [2.272, 0.733, 0.991], [2.06, 5.461, 0.559], [4.995, 6.706, 9.73], [5.246, 9.089, 12.428], [7.965, 5.583, 2.759]], "Se": [[8.054, 1.047, 11.552], [12.393, 2.543, 9.07], [10.338, 9.118, 0.249], [0.48, 8.621, 6.778], [9.286, 4.122, 10.119], [0.424, 11.875, 5.462], [4.093, 11.078, 11.589], [0.289, 4.441, 2.056], [3.731, 8.164, 8.334], [12.944, 0.921, 12.591], [3.105, 1.233, 5.963], [5.394, 13.604, 8.853], [10.125, 11.476, 10.978], [2.281, 11.12, 1.588], [4.241, 5.351, 1.797], [12.497, 9.776, 3.232], [10.943, 2.599, 3.585], [2.141, 7.537, 3.551], [1.822, 0.217, 10.386], [6.351, 3.683, 12.634], [9.092, 0.968, 8.515], [11.662, 12.582, 0.961], [7.231, 10.654, 3.53], [7.92, 11.642, 0.074], [9.383, 6.074, 13.185], [13.576, 3.168, 5.851], [12.398, 6.197, 4.677], [3.767, 3.26, 10.489], [2.396, 3.022, 13.472], [6.457, 3.301, 7.812], [9.755, 4.555, 6.685], [4.27, 1.541, 2.334], [7.398, 9.079, 11.365], [12.519, 13.117, 8.498], [2.839, 4.858, 6.999], [5.509, 9.205, 1.077], [2.41, 11.551, 8.438]]}}, "run_times": ["melt and quench on a learned NEP in LAMMPS, and an anneal on PET-MAD-S 1.6, 6 runs (100 atoms): 1,616 to 1,730 s each on 4 vCPUs (AMD EPYC).", "r²SCAN+rVV10 relaxation in VASP, 6 runs (100 atoms): 776 to 1,259 s each on 16 vCPUs (AMD EPYC, Intel Xeon).", "r²SCAN response to a field in VASP, 4 runs (100 atoms): 1,705 to 5,195 s each on 16 vCPUs (AMD EPYC, Intel Xeon).", "r²SCAN+rVV10 force constants in VASP, 4 runs (100 atoms): 353 to 937 s each on 16 vCPUs (AMD EPYC, Intel Xeon).", "r²SCAN+rVV10 elastic constants in VASP, 5 runs (100 atoms): 860 to 1,208 s each on 16 vCPUs (AMD EPYC, Intel Xeon).", "HSE06 levels in VASP, 4 runs (100 atoms): 171 to 210 s each on 16 vCPUs (AMD EPYC).", "r²SCAN optical spectrum in VASP, 4 runs (100 atoms): 552 to 599 s each on 16 vCPUs (AMD EPYC).", "r²SCAN+rVV10 elastic constants in VASP, with no result: 1,540 s on 16 vCPUs (AMD EPYC)."]}